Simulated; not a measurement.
{"formula": "Ho2ReB6", "space_group": "Pbam", "property": "surface energy and work function", "of": {"face": "(0 4 1)", "termination": "B, with 2 B at 0.14 Å beneath it as cut"}, "method": {"name": "r²SCAN on a slab", "program": "our DFT code", "known_error": "In our r²SCAN tests, work functions were 0.2 eV too low on average and up to 0.7 (37 faces of 16 crystals), and five elements' mean surface energies within 21% of measurement; compounds' are untested."}, "notes": ["The surface stress is rough: in our test on one face of a metal, it went from 0.8 to 1.9 N/m with the mesh and the thickness.", "The cut breaks 30.6 Ho–B (2.59 to 2.82 Å), 11.8 Re–B (2.35 to 2.40 Å), 10.6 Ho–Ho (3.18 to 3.66 Å), 7.1 B–B (1.79 to 1.83 Å) and 7.1 Ho–Re (2.83 to 3.19 Å) bonds per nm², for the two new faces together.", "The slab is bare and stoichiometric. A learned potential (PET-OMat) chose its cut and starting positions, from which r²SCAN relaxed it. A reconstruction may have been missed, and no other thickness was tried.", "The values leave out spin–orbit coupling.", "The remaining notes are on the crystal's structure and ground state.", "Ho is calculated as trivalent, with its 4f electrons held in the core, so their moment and levels are left out. Its PAW file is pslibrary's, regenerated with an added f projector that was set by agreement with VASP.", "The ground state's values with spin–orbit coupling are our DFT code's without it, plus the changes that VASP finds in r²SCAN, since our DFT code can't add it with our PAW files that hold 4f electrons in the core."], "structure": {"cell": {"a": 9.133, "b": 11.5, "c": 3.661}, "sites": [["Ho", "4g", 0.0574, 0.1303, 0], ["Ho", "4g", 0.1765, 0.414, 0], ["Re", "4g", 0.1383, 0.6792, 0], ["B", "4h", 0.0179, 0.2882, 0.5], ["B", "4h", 0.0531, 0.5671, 0.5], ["B", "4h", 0.1, 0.972, 0.5], ["B", "4h", 0.1306, 0.8144, 0.5], ["B", "4h", 0.2084, 0.2349, 0.5], ["B", "4h", 0.2489, 0.5815, 0.5]], "relaxed_in": "r²SCAN", "starting_structure": "a calculated one from the Materials Project", "slab": {"atoms": 180, "thickness_A": 11.3, "surface_cell": {"a": 9.13, "b": 18.62, "gamma": 90.0}}}, "values": {"surface_energy_J_per_m2": 2.43, "work_function_eV": 3.75, "tensile_surface_stress_averaged_over_directions_N_per_m": 2.3, "outer_atoms_move_out_from_slab_middle_A": {"B": -0.32}}, "ground_state": {"method": "r²SCAN", "program": "our DFT code", "energy_above_hull_meV_per_atom": 0, "magnetic_order_without_4f_moments": "none"}, "run_times": {"this_property": ["The learned potential PET-OMat, first guess at the structure, which DFT may not use (36 atoms): 11 s on 4 vCPUs (AMD EPYC).", "The learned potential PET-OMat, screening and relaxations of candidate slabs, 4 runs: from 46 s (at most 112 atoms, 1 face) to 5.3 min (at most 200 atoms, 7 faces) on 16 vCPUs, summing to 10 min.", "Our DFT code, r²SCAN relaxation in a fixed cell, 3 runs (cell with vacuum): from 35 s (36 atoms, 40 k-points, 7 steps) to 11 min (180 atoms, 8 k-points, 8 steps) on 16 vCPUs, summing to 13 min.", "Our DFT code, r²SCAN single point, 6 runs: from 34 s (36 atoms, 90 k-points, cell with vacuum) to 6.8 min (36 atoms, 522 k-points) on 16 vCPUs, summing to 15 min.", "Together these used 10 vCPU-hours.", "These runs were for 3 cuts of its faces together."]}}